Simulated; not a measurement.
{"formula": "Ni3RhS6", "space_group": "R3", "property": "relaxed structure and formation energy", "method": {"name": "r²SCAN", "program": "dft", "known_error": "On magnetic metals in our tests, it missed measured formation enthalpies by 0.08 eV per atom and volumes by 2% on average. Its competing phases and elements may have used any of our builds. Put on one zero, their energies agreed within 0.13 meV per atom in nine of ten, but about one magnetic run in fifty ended in another state."}, "notes": ["A learned potential took the relaxation's first steps, and DFT finished it. No distortion of lower symmetry was looked for, except any that an order of spins or orbitals brings, so the crystal may be unstable against one.", "The hull is built from a list of measured and predicted phases of these elements, in the same method. Most of those were relaxed by a learned potential and then loosely by DFT, which in a few left the potential's cell as it was.", "In our tests the cohesive energies of 22 transition metals missed by 0.4 eV per atom on average, and a compound carries its elements' errors in proportion.", "The states at the Fermi level are averaged over about 0.1 eV.", "A label such as Ni1 counts that element's sites, in the structure's order.", "The formation energy is relative to ferromagnetic fcc Ni, fcc Rh and orthorhombic S₈.", "Our list of phases has no other structure of this formula, so none was compared.", "Without a U, r²SCAN can turn an insulating sulfide or selenide with moments into a metal, as r²SCAN did GaV₄S₈ in our tests, though most such metals had no gap in HSE06 either.", "r²SCAN can give a metal moments that are too large, or that the real one lacks, and can choose the wrong order."], "caution": "Some of these results are doubtful; see the notes after them.", "values": {"formation_energy_eV_per_atom": -0.433, "energy_above_hull_meV_per_atom": 76, "cohesive_energy_eV_per_atom": 4.15, "band_gap_eV": 0.0, "states_at_fermi_level_per_eV_per_atom": 0.24, "unenhanced_sommerfeld_coefficient_mJ_per_K2_per_mol_of_atoms": 0.58, "density_g_per_cm3": 5.08, "volume_Å3_per_atom": 15.41, "magnetic_order": "ferromagnetic", "kind_of_order_is_decided_in_this_method": false, "net_moment_μB_per_formula_unit": 2.99, "dimensions_of_bonding": 3, "is_polar": true, "nearest_neighbours_Å": {"Ni–S": 2.28, "Rh–S": 2.33}, "neighbours": {"Ni1": "6 S (3 at 2.29 and 3 at 2.35 Å) [NiS₆ octahedron, angles 81 to 100°]", "Ni2": "6 S (3 at 2.30 and 3 at 2.34 Å) [NiS₆ octahedron, angles 82 to 102°]", "Ni3": "6 S (3 at 2.28 and 3 at 2.34 Å) [NiS₆ octahedron, angles 83 to 101°]", "Rh": "6 S (3 at 2.33 and 3 at 2.38 Å) [RhS₆ octahedron, angles 82 to 101°]", "S1": "3 Ni (1 at 2.29, 1 at 2.30 and 1 at 2.34 Å) and 1 Rh at 2.38 Å", "S2": "3 Ni (1 at 2.28, 1 at 2.34 and 1 at 2.35 Å) and 1 Rh at 2.33 Å"}, "shortest_distances_of_other_pairs_Å": {"Ni–Rh": 3.07, "Ni–Ni": 3.08}, "lowest_mixture_of_other_formulas": [{"formula": "Ni3S4", "space_group": "Fd-3m", "share_of_atoms": 0.7, "formation_energy_eV_per_atom": -0.484, "structure_is_from": "the Materials Project"}, {"formula": "RhS2", "space_group": "Pnma", "share_of_atoms": 0.3, "formation_energy_eV_per_atom": -0.568, "structure_is_by_analogy": true}], "energy_above_that_mixture_meV_per_atom": 76}, "structure": {"cell": {"a": 5.859, "c": 15.548}, "sites": [["Ni", "3a", 0, 0, 0], ["Ni", "3a", 0, 0, 0.198], ["Ni", "3a", 0, 0, 0.5], ["Rh", "3a", 0, 0, 0.6977], ["S", "9b", 0.0043, 0.6962, 0.5972], ["S", "9b", 0.0062, 0.3049, 0.0992]], "relaxed_in": "r²SCAN", "before_relaxation": {"source": "a calculated one from the Alexandria database", "space_group": "R3", "cell": {"a": 5.871, "c": 15.468}, "sites": [["Ni", "3a", 0, 0, 0], ["Ni", "3a", 0, 0, 0.1967], ["Ni", "3a", 0, 0, 0.5004], ["Rh", "3a", 0, 0, 0.6977], ["S", "9b", 0.0056, 0.6944, 0.5954], ["S", "9b", 0.01, 0.3038, 0.0984]]}}, "notes_on_the_results": {"notes": ["Through its 6 S, Ni1 shares a face with 1 Ni, edges with 3 Rh, and corners with 9 Ni (Ni–S–Ni 121 to 134°). Through its 6 S, Ni2 shares a face with 1 Ni, edges with 3 Ni, and corners with 3 Ni (Ni–S–Ni 121°) and 6 Rh. Through its 6 S, Ni3 shares a face with 1 Rh, edges with 3 Ni, and corners with 6 Ni (Ni–S–Ni 134°) and 3 Rh. Through its 6 S, Rh shares a face with 1 Ni, edges with 3 Ni, and corners with 9 Ni.", "The magnetic order is undecided, since the lowest states are too close to rank with confidence.", "The Ni ions lie on a symmetry axis and, by a rough count from the net moment, may have their d level partly filled. Uniform strains that split it led to no clearly lower state, but no run started from a Jahn–Teller distortion that alternates from ion to ion. So r²SCAN could have missed a gap that needs such a distortion, or an order of the orbitals or charges.", "It has no gap, as the valence and conduction bands overlap, by at least 0.27 eV."]}, "run_times": {"relaxation_and_ground_state": ["The learned potential PET-OMat, first guess at the structure, which DFT may not use (10 atoms): 9 s on 4 vCPUs (AMD EPYC).", "r²SCAN single point, 11 runs (10 atoms): from 13 s (6×6×6 k-mesh, light settings) to 46 s (98 k-points, spin-polarised, light settings) on 4 vCPUs (AMD EPYC), summing to 5.5 min.", "r²SCAN single point, 16 runs (spin-polarised): from 15 s (20 atoms, 108 k-points, light settings) to 99 s (20 atoms, 392 k-points) on 16 vCPUs (AMD EPYC), summing to 11 min.", "r²SCAN relaxation, 6 runs: from 25 s (10 atoms, 320 k-points, 5 steps) to 2.5 min (20 atoms, 140 k-points, spin-polarised, 6 steps) on 16 vCPUs (AMD EPYC), summing to 5.9 min.", "r²SCAN single point with band energies, 4 runs (10 atoms, 784 k-points, spin-polarised): from 23 s (bands at 15 k-points) to 2.0 min (bands at 30 k-points) on 16 vCPUs (AMD EPYC), summing to 3.6 min.", "Together these used 6.0 vCPU-hours."]}}